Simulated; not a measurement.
{"formula": "Nb6CoRu", "space_group": "Pm-3", "property": "Mössbauer parameters", "of": {"nucleus": "99Ru"}, "method": {"name": "r²SCAN", "program": "dft", "known_error": "In our tests its isomer shifts missed 11 measured ones by 0.06 mm/s on average, of a range of 1.9."}, "notes": ["The parameters are for atoms at rest. Velocities are for the γ ray of 89.4 keV. The coupling is eQVzz, for the excited level's tabulated quadrupole moment Q of +231 mb (Stone, IAEA, INDC(NDS)-0833, 2021).", "The hyperfine field rests on the calculated magnetic order, leaves out its orbital and dipolar parts, which can be as large, and isn't given as a value. In our tests on two oxides, with parallel spins, it was 0.9 and 2.9 times the measured one.", "The isomer shift is against Ru metal, from the density at the nucleus by a straight line that is fitted to the measured shifts of 11 sites. Four of those are complex ions, which we calculated in salts of our own choice. We haven't compared this nucleus's calculated couplings with measured ones.", "The gradients are those of the magnetic state, whose order, uneven filling of the orbitals or slight distortion can give a site a gradient or an asymmetry that the structure's symmetry forbids.", "The remaining notes are on the crystal's structure and ground state.", "r²SCAN puts the magnetic metals Cr, Fe and Co too low in energy beside many of their compounds, so one that has been made can seem unstable, most of all where that element is among its competing phases.", "r²SCAN can give a metal moments that are too large, or that the real one lacks, and can choose the wrong order."], "caution": "Some of these results are doubtful; see the notes after them.", "values": {"sites": {"Ru": {"isomer_shift_mm_per_s": 0.19, "quadrupole_coupling_mm_per_s": -0.02, "contact_hyperfine_field_T": null}}}, "structure": {"cell": {"a": 5.11}, "sites": [["Nb", "6f", 0.25, 0, 0.5], ["Co", "1a", 0, 0, 0], ["Ru", "1b", 0.5, 0.5, 0.5]], "relaxed_in": "r²SCAN", "starting_structure": "a guess, made by putting other elements into a structure that a learned potential had relaxed, and scaling its cell"}, "ground_state": {"method": "r²SCAN", "program": "dft", "energy_above_hull_meV_per_atom": 41, "magnetic_order": "antiferromagnetic"}, "notes_on_the_results": {"notes": ["At Ru, a coarser mesh of k-points changes the quadrupole coupling by 0.01 mm/s.", "So its gradient, in 10²¹ V/m², isn't given as a value: Vzz = −0.21 along ⟨100⟩ and η = 0.14.", "At Ru the calculation gives a contact hyperfine field of zero.", "By Löwdin's projections, Ru's d orbitals hold 7.23 electrons, and dxy + dx²−y² − (dxz + dyz)/2 − dz² is 0.00, with z along the axis of Vzz. These counts move charge from anions to cations, so they compare only between sites with like neighbours, and to about 0.03 electron. A positive imbalance makes Vzz more positive, but uneven p orbitals, which aren't counted, often outweigh it.", "The structure's symmetry would allow no gradient at Ru, but the magnetic order, or a distortion too slight to be shown, breaks that symmetry."]}, "run_times": {"this_property": ["r²SCAN single point with electric field gradients, 2 runs (16 atoms, spin-polarised): 38 s (320 k-points) and 67 s (700 k-points) on 16 vCPUs (AMD EPYC).", "r²SCAN single point (16 atoms, 320 k-points, spin-polarised): 58 s on 16 vCPUs (AMD EPYC).", "Together these used 43 vCPU-minutes."]}}